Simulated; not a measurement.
{"material": "amorphous Hf₄₄La₂₉Zr₂₇ oxide", "family": "amorphous high-κ oxides", "design": {"base": "Hf", "second": "Zr", "second_percent": 27, "third": "La", "third_percent": 29, "fourth": null, "fourth_percent": 0, "nitrogen": 0}, "nominal_atomic_percent": {"Hf": 15.41, "La": 10.16, "O": 64.97, "Zr": 9.46}, "method": "The learned potential PET-MAD-S 1.6 cooled 6 melts of about 98 atoms (starting temperature 4400 to 4500 K) at 97 to 98 K/ps, with its pressure corrected to DFT's, to 45% of their starting temperature, and then to 300 K in a few ps. r²SCAN+rVV10 then relaxed each glass's atoms and volume at 0 K. Springs kept the hot anions from pairing. So fast a quench leaves more disorder than a real glass has, and the composition may really crystallise or unmix. VASP then calculated the cells in r²SCAN+rVV10 at one k-point, without spin. A cell counts as relaxed if no force is over 0.15 eV/Å. A learned potential proposes how the ions follow a strain or a field, and directions in which it slides are pinned. That can leave one cell's modulus a fifth too high. The moduli are Voigt's averages, an upper bound. Neighbours are counted within 1.32 times the cation's usual distance to its three nearest anions, and their means are over the cations. The mean bond length averages each kind of bond's median. The formation energy is from the elements' crystals and molecules, whose runs had their own cutoff and k-meshes, with no correction. The electrons' responses are plain r²SCAN's. The spectrum is of independent electrons on a finer mesh, with the empty bands raised by HSE06's shift. Tauc's line is fitted where α is 30,000 to 200,000 per cm, and no gap is given where it ends well below the cells' lowest transitions. The index is at 633 nm, from ε∞ in a finite field, with that spectrum's dispersion.", "check_against_measurements": {"summary": "Against measurements on dense films and bulk glasses of oxides and oxynitrides, this method's mean error, and its root-mean-square error in a change, were: density 1% low and 5% (45 cases); Young's modulus 18% low and 21% (29 cases); index 1% high and 3% (34 cases); dielectric constant κ 3% low and 37% (76 cases); Tauc gap 13% low and 23% (31 cases, and 1 with no value). Over amorphous materials of all sorts, they were 1% high and 2% for 50 bond lengths, and 1% high and 13% for 53 coordination numbers. No formation energy or thermal conductivity was compared.", "properties": {"density": {"bar": "met", "least_change_taken_as_resolved": "12%"}, "Young's modulus": {"bar": "missed, with an error in a change of 21% (23% among films), against a bar of 11% and 64% for predicting no change", "least_change_taken_as_resolved": "26%"}, "refractive index": {"bar": "missed, with an error in a change of 4.1% among films, against a bar of 3.5% and 19% for predicting no change", "least_change_taken_as_resolved": "7%"}, "dielectric constant κ": {"bar": "missed, with an error in a change of 37% (45% among films), against a bar of 15% and 90% for predicting no change", "least_change_taken_as_resolved": "57%"}, "Tauc gap": {"bar": "missed, with an error in a change of 23%, against a bar of 9% and 39% for predicting no change", "least_change_taken_as_resolved": "26%"}, "mean bond length": {"bar": "missed, with an error in a change of 2.7% among films, against a bar of 2% and 22% for predicting no change", "least_change_taken_as_resolved": "4%"}, "mean coordination number": {"bar": "missed, with an error in a change of 13% (15% among films), against a bar of 10% and 69% for predicting no change", "least_change_taken_as_resolved": "17%"}}}, "density_g_per_cm3": {"mean": 7.297, "standard_error": 0.036, "cells": 6}, "youngs_modulus_gpa": {"mean": 113.52, "standard_error": 6.222, "cells": 5}, "refractive_index": {"mean": 2.085, "standard_error": 0.011, "cells": 4}, "static_dielectric_constant": {"mean": 21.181, "standard_error": 0.92, "cells": 4}, "tauc_gap_ev": {"mean": 5.37, "standard_error": 0.034, "cells": 4}, "mean_coordination": {"mean": 6.57, "standard_error": 0.031, "cells": 6}, "mean_bond_length_angstrom": {"mean": 2.233, "standard_error": 0.004, "cells": 6}, "formation_energy_ev_per_atom": {"mean": -3.736, "standard_error": 0.006, "cells": 6}, "reuss_lower_bound_on_youngs_modulus_gpa": 86.944, "neighbours": {"Hf": {"O": {"number": 6.165, "median_distance_angstrom": 2.089}}, "La": {"O": {"number": 7.45, "median_distance_angstrom": 2.501}}, "O": {"Hf": {"number": 1.461, "median_distance_angstrom": 2.089}, "La": {"number": 1.164, "median_distance_angstrom": 2.501}, "Zr": {"number": 0.917, "median_distance_angstrom": 2.123}}, "Zr": {"O": {"number": 6.286, "median_distance_angstrom": 2.123}}}, "spectrum": {"note": "Near and below the gap it includes the defect states that so fast a quench leaves.", "photon_energy_ev": [4.4, 4.9, 5.4, 5.9, 6.4, 6.9, 7.4, 7.9, 8.4], "epsilon_2": [0.0, 0.0, 0.047, 0.463, 1.645, 3.449, 4.67, 5.13, 5.204]}, "notes_on_the_results": {"remarks": ["Cell 3 gave no elastic constants. They came out unstable, which this method's noise can cause.", "HSE06's highest filled and lowest empty levels at Γ, which may be a defect's, lie 5.03, 4.98, 5.29, 5.48 eV apart in the cells. It puts the six levels on each side of the gap 1.12 eV further apart, on average, than r²SCAN does.", "Tauc's line is fitted to the cells' mean r²SCAN spectrum of independent electrons, raised by that much, where α is 30,000 to 200,000 cm⁻¹. α first reaches 10,000 cm⁻¹ at 5.55 eV and 100,000 cm⁻¹ at 6.15 eV.", "The cells' own indices are 2.103, 2.095, 2.054, 2.088, and those cells' mean density is 7.304 g/cm³."]}, "run_times": ["melt and quench on the learned potential PET-MAD-S 1.6 (with VASP's single points, to correct its pressure), 6 runs (97 to 100 atoms): 8,115 to 10,746 s each on 4 vCPUs (AMD EPYC).", "r²SCAN+rVV10 relaxation in VASP, 6 runs (97 to 100 atoms): 599 to 1,618 s each on 16 vCPUs (AMD EPYC, Intel Xeon).", "r²SCAN response to a field in VASP, 4 runs (97 to 100 atoms): 1,541 to 3,528 s each on 16 vCPUs (AMD EPYC, Intel Xeon).", "r²SCAN+rVV10 force constants in VASP, 4 runs (97 to 100 atoms): 793 to 1,301 s each on 16 vCPUs (AMD EPYC, Intel Xeon).", "r²SCAN+rVV10 elastic constants in VASP, 5 runs (97 to 100 atoms): 1,467 to 2,037 s each on 16 vCPUs (AMD EPYC, Intel Xeon).", "HSE06 levels in VASP, 4 runs (97 to 100 atoms): 359 to 1,013 s each on 16 vCPUs (AMD EPYC).", "r²SCAN optical spectrum in VASP, 4 runs (97 to 100 atoms): 719 to 1,561 s each on 16 vCPUs (AMD EPYC).", "r²SCAN+rVV10 elastic constants in VASP, with no result: 3,782 s on 16 vCPUs (AMD EPYC)."]}